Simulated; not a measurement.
{"formula": "Co2MnV3(PO4)6", "space_group": "P1", "property": "refractive index and optical absorption", "method": {"name": "r²SCAN+U by independent particles, moved to HSE06's gap, without excitons, local fields, phonons or spin–orbit coupling", "program": "dft", "known_error": "We have no test on magnets, and in our tests on 54 other crystals with direct gaps over 1.2 eV, it missed the refractive index measured below the gap by 3% on average."}, "notes": ["HSE06 can hold up moments and open a false gap in a compound that is really a metal, as many with one d electron or a mixed valence are.", "The onsets share the error of HSE06's gap. In our tests on 44 magnetic insulators of 3d metals, HSE06 missed the measured gap, mostly an edge of absorption, by 0.7 eV on average, and was usually too wide.", "Coordinates of k are in the reciprocal axes of the conventional cell.", "The remaining notes are on the crystal's structure and ground state.", "In our tests on oxides, the gap in r²SCAN with a U missed measured ones by 0.5 eV on average, and was about as often too wide as too narrow.", "r²SCAN+U can choose the wrong magnetic order, or give one to a crystal that really has none.", "With a U, an order of the d orbitals can distort a crystal far more than it really does."], "caution": "Some of these results are doubtful; see the notes after them.", "values": {"refractive_index_at_long_wavelengths": 1.95, "electronic_permittivity": 3.81, "refractive_index_at_589_nm": 1.71, "refractive_index_at_589_nm_by_polarisation": {"at 53° from a": 1.59, "at 39° from a": 1.75, "at 38° from c": 1.82}, "birefringence_at_long_wavelengths": 0.117, "birefringence_at_589_nm": 0.233, "abbe_number": null, "onset_of_direct_absorption_at_1_per_μm_eV": 1.62, "onset_above_band_gap_eV": 0.01, "onset_of_direct_absorption_at_10_per_μm_eV": 1.66, "direct_absorption_at_589_nm_per_μm": 5.2, "efficiency_of_an_ideal_solar_cell_0.5_μm_thick_by_direct_absorption_percent": 24.3}, "structure": {"cell": {"a": 8.311, "b": 8.4, "c": 8.49, "alpha": 119.35, "beta": 90.56, "gamma": 118.74}, "sites": [["Co", "1a", 0, 0, 0], ["Co", "1a", 0.4968, 0.9961, 0.5009], ["Mn", "1a", 0.136, 0.7107, 0.8572], ["V", "1a", 0.3552, 0.2866, 0.6453], ["V", "1a", 0.6421, 0.7105, 0.3591], ["V", "1a", 0.8567, 0.2788, 0.1417], ["P", "1a", 0.0462, 0.7899, 0.543], ["P", "1a", 0.2501, 0.5009, 0.0433], ["P", "1a", 0.4556, 0.2122, 0.2556], ["P", "1a", 0.5387, 0.7904, 0.7523], ["P", "1a", 0.7503, 0.5003, 0.9594], ["P", "1a", 0.9506, 0.2007, 0.4555], ["O", "1a", 0.0108, 0.576, 0.3842], ["O", "1a", 0.0541, 0.8206, 0.7394], ["O", "1a", 0.0888, 0.3149, 0.0538], ["O", "1a", 0.1163, 0.1794, 0.5051], ["O", "1a", 0.1884, 0.6272, 0.0096], ["O", "1a", 0.2465, 0.977, 0.5683], ["O", "1a", 0.2591, 0.0559, 0.1027], ["O", "1a", 0.3193, 0.3871, 0.8845], ["O", "1a", 0.3814, 0.8207, 0.8174], ["O", "1a", 0.4113, 0.6744, 0.2403], ["O", "1a", 0.4418, 0.1765, 0.4195], ["O", "1a", 0.4912, 0.5611, 0.6817], ["O", "1a", 0.5112, 0.4472, 0.3313], ["O", "1a", 0.5556, 0.8244, 0.587], ["O", "1a", 0.5857, 0.3271, 0.7636], ["O", "1a", 0.6126, 0.1827, 0.1878], ["O", "1a", 0.6831, 0.6138, 0.1207], ["O", "1a", 0.7373, 0.957, 0.909], ["O", "1a", 0.752, 0.0129, 0.4316], ["O", "1a", 0.8116, 0.3726, 0.989], ["O", "1a", 0.8868, 0.8221, 0.5044], ["O", "1a", 0.9108, 0.6857, 0.9468], ["O", "1a", 0.9452, 0.1659, 0.2593], ["O", "1a", 0.9783, 0.4112, 0.6077]], "relaxed_in": "r²SCAN+U (U = 2.3 eV on Co, 1.7 eV on Mn and 1 eV on V)", "starting_structure": "a calculated one from the Materials Project"}, "ground_state": {"method": "r²SCAN+U", "program": "dft", "energy_above_hull_meV_per_atom": 28, "magnetic_order": "ferromagnetic", "kind_of_order_is_decided_in_this_method": false}, "notes_on_the_results": {"notes": ["Every transition is moved up by 1.24 eV, which makes the least direct gap 1.62 eV, as in HSE06. That is also its band gap, to within 0.02 eV.", "The transition across r²SCAN+U's least direct gap, at a point near k = (−0.6, 0.39, 0.07), is weak: its Kane energy 2|p|²/m is 0.02 eV, as a mean over polarisations. No transition at that point up to 3.0 eV higher has a mean Kane energy of 1 eV. But absorption is strong just above that gap, so the transition across the least direct gap doesn't describe the edge.", "The polarisations' onsets lie close together: their spread, from where one reaches 1 per μm to where all do, is 0.02 eV.", "Up to 9 eV, the mean ε₂, smoothed by 0.1 eV, has 5 peaks, of which the lowest in energy and the most prominent are 2.3 at 1.7 eV, 0.54 at 2.8 eV, 2.0 at 4.1 eV and 2.0 at 5.1 eV.", "Light of 589 nm lies above the direct gap, so the index there is the real part of a complex one, which we haven't tested and which can change fast with the wavelength. The mean index rises by 0.2625 from 656 to 486 nm, for an Abbe number of 2.7, which doesn't count, since the crystal absorbs at or near those wavelengths.", "Sunlight (AM1.5G) offers 25.2 mA/cm² above the band gap of 1.61 eV, of which a film 500 nm thick on a mirror, with no reflection at its front, absorbs 20.3. With only the radiative loss of a perfect absorber with that gap, a film's efficiency would be 24.3%. That is as uncertain as the absorption near the edge.", "The shift exceeds the gap that it corrects, so the strength of the absorption near the edge is uncertain. Where that absorption is strong, the index is uncertain too, even at long wavelengths. In a magnet one shift for all transitions is crude, and those within an ion's own shell, which colour many such crystals, are missing.", "The remaining notes are on the crystal's structure and ground state.", "The crystal's relaxation began in space group R3 with 36 atoms in the primitive cell, and didn't keep that symmetry.", "The magnetic order is undecided, since the lowest states are too close to rank with confidence.", "The gap depends on the order: in r²SCAN+U and on the same k-points, another state, with opposed spins and no net moment, has a gap that is 0.09 eV wider."]}, "run_times": {"this_property": ["HSE06 single point with band energies (36 atoms, 3×3×3 k-mesh, bands at 9 k-points, spin-polarised): 4.0 min on 32 vCPUs (AMD EPYC).", "r²SCAN+U single point with independent-particle optics (36 atoms, 144 k-points, 36-point k-mesh for the optics, 265 bands, k·p interpolation between the k-points, spin-polarised): 5.8 min on 16 vCPUs (AMD EPYC).", "r²SCAN+U single point with independent-particle optics (36 atoms, 144 k-points, 1 k-point for the optics, 71 empty bands, spin-polarised): 12 min on 16 vCPUs (AMD EPYC).", "Together these used 6.8 vCPU-hours."]}}